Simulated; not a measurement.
{"formula": "NiCO3", "space_group": "R-3c", "property": "magnetic ordering temperature, exchange couplings and magnons", "method": {"name": "r²SCAN+U (U = 2.4 eV on Ni) fit to collinear orders' energies, with a classical Monte Carlo", "program": "The DFT code and UppASD 6.0.2", "known_error": "On oxides and fluorides with a U it was mostly too low, and came within a quarter of the measured ordering temperature for 7 of 9 in our first test but only 1 of 11 in a second, where it gave 0.1 to 2 times the measured one, and it was far too high for a ferromagnetic iodide."}, "notes": ["The couplings are from the energies of collinear orders, with the relaxed crystal held. 12 runs were made, in cells of up to 20 atoms. The k-meshes have 50 to 100 points.", "The magnons are from linear spin-wave theory without anisotropy.", "The Curie–Weiss temperature is much rougher than an ordering temperature, and can have the wrong sign where couplings compete.", "A coupling's neighbours are the number of such pairs that an atom of its first site has, on average.", "With the same couplings, quantum spins S would have mean-field and Curie–Weiss temperatures (S + 1)/S times as large as these classical ones.", "With a U the couplings and magnons may still be too strong. Classical spins order too low, which can hide that in the temperature.", "The remaining notes are on the crystal's structure and ground state.", "In our tests on oxides of divalent Mn or Ni, the gap in r²SCAN with a U was mostly too narrow, by up to 1.8 eV.", "r²SCAN+U can choose the wrong magnetic order, or give one to a crystal that really has none."], "caution": "The crystal's structure or ground state is in some doubt; see the notes after the results.", "values": {"neel_temperature_K": 17, "mean_field_temperature_K": 25, "curie_weiss_temperature_K": -9.5, "model_keeps_the_order": true, "magnon_bandwidth_meV": 7.3, "fastest_magnon_speed_km_per_s": 1.7, "mean_spins_with_what_they_induce_μB": {"Ni": 2.0}, "chief_couplings": [{"pair": "Ni–Ni", "distance_Å": 3.62, "neighbours": 6, "spins": "opposed", "J_meV": -0.97}, {"pair": "Ni–Ni", "distance_Å": 4.61, "neighbours": 6, "spins": "parallel", "J_meV": 0.32}, {"pair": "Ni–Ni", "distance_Å": 5.57, "neighbours": 6, "spins": "parallel", "J_meV": 0.01}, {"pair": "Ni–Ni", "distance_Å": 5.86, "neighbours": 6, "spins": "opposed", "J_meV": 0.24}, {"pair": "Ni–Ni", "distance_Å": 7.23, "neighbours": 6, "spins": "parallel", "J_meV": -0.01}]}, "measured": ["The measured magnetic order is antiferromagnetic, with ferromagnetic sheets alternating along c, slightly canted, at 4.5 K, by neutron diffraction, on a powder (Plumier et al., Physical Review B, 1983).", "The measured Néel temperature is 24 K, by magnetisation, on a powder (Pattanayak et al., arXiv:2310.19009, 2023).", "A real order can be non-collinear, or repeat over a longer distance than any of the few arrangements that are calculated.", "Measured: Néel temperature 30 K."], "structure": {"cell": {"a": 4.608, "c": 14.694}, "sites": [["Ni", "6b", 0, 0, 0], ["C", "6a", 0, 0, 0.25], ["O", "18e", 0.2787, 0, 0.25]], "relaxed_in": "r²SCAN+U (U = 2.4 eV on Ni)", "starting_structure": "a measured one from the Crystallography Open Database"}, "ground_state": {"method": "r²SCAN+U", "program": "dft", "energy_above_hull_meV_per_atom": 0, "magnetic_order": "antiferromagnetic"}, "notes_on_the_results": {"notes": ["They are fitted to E = −Σ J e·e over pairs of unit vectors, so a positive J favours parallel spins. There are 5 couplings, out to 7.2 Å, which take in those of longer bonds. The fit misses the energies by 0.00 meV per spin, where those energies span 5.2 meV per spin.", "All of one atom's couplings add up to: Ni +6.36 meV. In such a sum each counts as positive where it favours this order. In the model, parallel spins lie 4.4 meV per spin above this order, with the structure held.", "In the model this order is stable against every small turn, so no spiral, canting or other order lies lower.", "The remaining notes are on the crystal's structure and ground state.", "In rougher runs, whose k-points may differ, another magnetic order has nearly the lowest one's energy, and a gap in r²SCAN+U that is about 0.4 eV narrower."]}, "run_times": {"this_property": ["r²SCAN+U single point, 10 runs (spin-polarised): from 11 s (10 atoms, 100 k-points) to 28 s (20 atoms, 50 k-points) on 4 vCPUs (AMD EPYC), summing to 3.6 min.", "r²SCAN+U single point, 2 runs (20 atoms, spin-polarised): 19 s (50 k-points) and 19 s (60 k-points) on 16 vCPUs.", "UppASD, classical Heisenberg Monte Carlo temperature scan with the model's ground state and spin waves (2 spins and 30 couplings per cell, supercells of some thousands of spins): 18 s on 16 vCPUs (Intel Xeon).", "Together these used 30 vCPU-minutes."]}}